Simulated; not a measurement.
{"compound": "Sr(C5Me5)2(C4H10O)", "formula": "C24H40OSr", "g_per_mol": 432.2, "ligands_with_charges_guessed_from_their_bond_lengths": {"C5Me5": "Cc1c(C)c(C)[c-](C)c1C, bound by 5 C", "C4H10O": "CCOCC, bound by 1 O"}, "crystal": "The start is a measured structure (at 150 K, Blom et al., 2015, doi:10.1021/acs.inorgchem.5b01643; COD 4344097). Some of its sites were disordered, and only one of each was kept. As it's used here, it's in P2_12_12_1 and is made of molecules, with 4 C24H40OSr in a primitive cell.", "method": "Plane-wave PAW DFT in VASP 6.6.1, at 520 eV, without spin–orbit coupling. rev-vdW-DF2 relaxed the crystal, with its cell and in its starting symmetry unless a mode at Γ proved clearly unstable, and the free molecule. r²SCAN-D4, r²SCAN+rVV10 and, in all but the dearest crystals, PBE0-D4 are single points on those structures. The compound is taken to stay this crystal and to evaporate whole: melting, other crystal forms, the loss of a ligand and decomposition weren't calculated, so a value doesn't show that it can be sublimed. Each molecule is in a cube that keeps it over 9 Å from its images, with a dipole correction. The crystal's k-mesh is 2×1×1 for its energies, in a primitive cell of 8.4×15.1×18.4 Å, and repeats over at least 10.5 Å for its relaxation. PBE0's exact exchange is cut off at 7 Å in both phases. No larger or smaller molecule was tried in the vapour. Its vibrations weren't calculated, so it has no vapour pressure, and the crystal's stability is untested.", "known_errors": ["In a check against measurements, rev-vdW-DF2 met our marks for enthalpies and temperatures, but missed our mark for changes between like compounds. They're mostly halides, carbonyls, cyclopentadienyls and β-diketonates, with no amide or alkoxide. Some vibrations, single points and gases' shapes were redone after its first scores.", "On 69 measured crystals the enthalpy's mean error was 13% in rev-vdW-DF2, 13% in r²SCAN-D4, 19% in r²SCAN+rVV10 and 11% in PBE0-D4, with biases of +8%, +3%, +17% and +3%. Part of that is the measurements', as two of one compound differ by 13% on average, in the 39 that have several. In rev-vdW-DF2 the change between 92 like pairs was off by 14 kJ/mol (81% of its mean size), with the right sign in 40 of the 53 changes of 10 kJ/mol or more.", "On 29, the kelvins at which a measured pressure is reached were off by 8%, 12%, 8% and 12%, in that order of methods, and the pressures by a mean 1.0, 1.6, 1.0 and 1.7 powers of ten. For the 16 metal-organics, hypothetical packings included, log10 of the calculated pressure over the measured one averaged +1.2, +1.9, +0.1 and +2.4, and 9 M(acac)3's entropies of sublimation were 12 to 20% too high, which r²SCAN+rVV10's high enthalpies offset.", "Hypothetical packings were off by 24% in 25 enthalpies and 15% in 6 temperatures, in rev-vdW-DF2. The worst temperature, ZrBr4's, was off by -44%.", "A second DFT program, our DFT code, repeated 44 early crystals' static energies on the same structures. It differed by a mean 1.5% in r²SCAN+rVV10, but was always lower in rev-vdW-DF2: by 4 to 7% for compounds with carbon, and by up to 18% for halides.", "In small crystals, 680 eV (six tested) or finer grids (five) moved the static energies by 0.6% at most. Another 3 Å on the least vacuum and the mesh's least repeat (eleven) moved them by up to 0.3%, or 2% in SbI3. A larger cell for the vibrations moved six crystals' entropies by up to 1.6%, and their lowest optical modes by up to 7%, but in 39 whose first cell had forces of over 0.04 eV/Å it moved the entropy by up to 6%, and in 17 of those a low mode by 10 to 58%. ", "For a random 30 early molecules of over 35 atoms, a longer search of the gas's shapes, from another seed, gained at most 0.6 kJ/mol (0.3% of the static energy). "], "spin": {"net_unpaired_electrons": "0", "about": "No other spin of the crystal's own molecule was calculated."}, "sublimation": [{"change": "Sr(C5Me5)2(C4H10O), crystal → Sr(C5Me5)2(C4H10O), gas", "static_energy_kJ_per_mol": {"rev-vdW-DF2": 147.9, "r²SCAN-D4": 128.6, "r²SCAN+rVV10": 151.3, "PBE0-D4": 120.8, "range": "30.5 kJ/mol, 22% of their mean size"}, "enthalpy_at_298_K_kJ_per_mol_guessed_as_2RT_less": {"rev-vdW-DF2": 143.0, "r²SCAN-D4": 123.7, "r²SCAN+rVV10": 146.3, "PBE0-D4": 115.8, "range": "30.5 kJ/mol, 23% of their mean size"}}], "parts_of_the_first_static_energy_kJ_per_mol": {"parting_the_rigid_molecules_in_rev-vdW-DF2": 156.5, "their_relaxing_in_the_gas_in_rev-vdW-DF2": -8.6, "the_D4_term_of_r²SCAN-D4": 80.6, "the_D4_term_of_PBE0-D4": 128.0}, "in_rev-vdW-DF2": {"mean_bonds_Å": {"measured": {"Sr–O": 2.56, "Sr–C": 2.817}, "relaxed_crystal": {"Sr–O": 2.558, "Sr–C": 2.814}, "gas": {"Sr–O": 2.598, "Sr–C": 2.809}}, "crystal": {"density_g_per_cm3": 1.235, "short_contacts_between_molecules_Å": {"C···H": 2.4, "H···H": 2.09, "C···C": 3.42}, "space_group": "P2_12_12_1", "hall_symbol": "P 2ac 2ab", "cell_Å_and_degrees": [8.352, 15.103, 18.425, 90.0, 90.0, 90.0], "fractional_sites": "Sr 0.8603 0.4970 0.8730; O 0.8354 0.6534 0.8210; C 0.1113 0.6569 0.8549; C 0.5746 0.6271 0.7714; C 0.7872 0.2497 0.8521; C 0.6412 0.3685 0.7274; C 0.1524 0.3107 0.8776; C 0.9204 0.4978 0.6685; C 0.2342 0.4551 0.7577; C 0.4948 0.5902 0.9686; C 0.8215 0.6855 0.0097; C 0.5430 0.3836 0.9834; C 0.0770 0.5340 0.0514; C 0.9045 0.3506 0.0411; C 0.9697 0.7128 0.8316; C 0.6931 0.6972 0.7955; C 0.8717 0.3254 0.8155; C 0.8072 0.3777 0.7577; C 0.0353 0.3501 0.8248; C 0.9308 0.4343 0.7312; C 0.0711 0.4175 0.7730; C 0.6506 0.5449 0.9849; C 0.7967 0.5874 0.0043; C 0.6722 0.4516 0.9927; C 0.9094 0.5205 0.0236; C 0.8322 0.4366 0.0168; H 0.0945 0.6283 0.9097; H 0.2204 0.6975 0.8573; H 0.1338 0.6037 0.8152; H 0.6251 0.5869 0.7271; H 0.5405 0.5833 0.8168; H 0.4639 0.6584 0.7514; H 0.7994 0.1871 0.8210; H 0.6576 0.2619 0.8581; H 0.8350 0.2363 0.9067; H 0.6028 0.4282 0.6978; H 0.5517 0.3557 0.7703; H 0.6309 0.3129 0.6883; H 0.1683 0.3500 0.9279; H 0.2732 0.3046 0.8537; H 0.1156 0.2439 0.8947; H 0.9377 0.5679 0.6849; H 0.8046 0.4936 0.6402; H 0.0130 0.4838 0.6272; H 0.3054 0.4106 0.7225; H 0.3058 0.4657 0.8074; H 0.2275 0.5190 0.7288; H 0.4136 0.5480 0.9363; H 0.4285 0.6074 0.0188; H 0.5110 0.6528 0.9386; H 0.7893 0.7105 0.0642; H 0.9470 0.7051 0.0004; H 0.7471 0.7225 0.9706; H 0.5920 0.3160 0.9808; H 0.4720 0.3937 0.9334; H 0.4562 0.3849 0.0289; H 0.1665 0.4924 0.0230; H 0.0879 0.5171 0.1096; H 0.1164 0.6034 0.0457; H 0.0340 0.3474 0.0298; H 0.8484 0.2928 0.0151; H 0.8913 0.3412 0.1005; H 0.9383 0.7628 0.8731; H 0.9941 0.7477 0.7802; H 0.7262 0.7412 0.7500; H 0.6439 0.7391 0.8397"}, "gas": {"Sr(C5Me5)2(C4H10O)": {"search": "The learned potential OrbMol-v2 relaxed 40 shaken starts, with any groups turned, and no other isomer tried. DFT relaxed the shape that it has in the crystal's start, and the potential's lowest. They ended within 0.3 kJ/mol. One ring was then turned halfway to its next atom and it was relaxed again, which gained under 0.3 kJ/mol, if anything.", "ligand_atoms_at_bonding_distance": "Sr has 10 C and 1 O", "dipole_D": 5.59, "structure_Å": "Sr 0.037 0.011 -0.006; O 2.505 0.717 -0.401; C 2.673 0.873 1.978; C 2.033 0.474 -2.732; C -2.702 -2.507 -0.670; C -0.277 -2.659 -2.654; C -1.550 -2.508 2.337; C 2.443 -2.817 -0.889; C 1.598 -2.758 2.158; C -0.762 2.997 -2.292; C 0.769 3.737 0.374; C -3.221 1.142 -1.573; C -0.830 2.342 2.831; C -3.279 0.795 1.629; C 3.409 1.049 0.666; C 3.096 0.813 -1.709; C -1.258 -2.449 -0.261; C -0.152 -2.537 -1.160; C -0.747 -2.457 1.069; C 1.044 -2.604 -0.384; C 0.674 -2.547 0.992; C -1.060 2.437 -0.931; C -0.394 2.790 0.280; C -2.181 1.618 -0.600; C -1.098 2.180 1.360; C -2.204 1.458 0.816; H 2.366 -0.175 2.120; H 1.789 1.528 2.021; H 3.326 1.143 2.821; H 1.647 -0.545 -2.571; H 1.202 1.196 -2.691; H 2.454 0.511 -3.748; H -3.368 -2.088 0.100; H -3.033 -3.549 -0.845; H -2.894 -1.956 -1.606; H 0.703 -2.626 -3.155; H -0.901 -1.863 -3.101; H -0.748 -3.615 -2.946; H -1.115 -1.884 3.139; H -1.610 -3.536 2.742; H -2.584 -2.164 2.183; H 3.176 -2.156 -0.393; H 2.525 -2.639 -1.973; H 2.789 -3.853 -0.715; H 1.635 -3.822 2.463; H 1.286 -2.193 3.054; H 2.636 -2.468 1.925; H -0.981 2.281 -3.103; H -1.371 3.897 -2.505; H 0.291 3.306 -2.394; H 0.462 4.783 0.194; H 1.241 3.717 1.369; H 1.559 3.511 -0.366; H -2.781 0.769 -2.515; H -3.918 1.954 -1.856; H -3.832 0.328 -1.155; H -0.791 1.378 3.373; H -1.619 2.938 3.325; H 0.122 2.862 3.023; H -2.878 0.304 2.531; H -3.821 0.030 1.053; H -4.033 1.526 1.978; H 3.752 2.093 0.534; H 4.293 0.385 0.607; H 3.950 0.111 -1.769; H 3.482 1.840 -1.853"}}}, "run_times": ["r²SCAN single point on a molecule, to choose its spin, in VASP (66 atoms): 89 s on 16 vCPUs (AMD EPYC).", "rev-vdW-DF2 relaxation of a crystal and its cell in VASP (264 atoms): 3,241 s on 32 vCPUs (AMD EPYC).", "single points on a crystal, up to r²SCAN+rVV10, in VASP (264 atoms): 787 s on 32 vCPUs (AMD EPYC).", "single points on a crystal, up to PBE0, in VASP (264 atoms): 2,231 s on 32 vCPUs (Intel Xeon).", "rev-vdW-DF2 single point on a molecule in its crystal's shape, in VASP (66 atoms): 167 s on 16 vCPUs (AMD EPYC).", "a search of a molecule's shapes, with the learned potential OrbMol-v2 (66 atoms): 478 s on 8 vCPUs (AMD EPYC).", "rev-vdW-DF2 relaxation of a molecule in VASP, 3 runs (66 atoms): 1,411 to 2,750 s each on 16 vCPUs (AMD EPYC).", "single points on a molecule, up to r²SCAN+rVV10, in VASP (66 atoms): 681 s on 16 vCPUs (AMD EPYC).", "single points on a molecule, up to PBE0, in VASP (66 atoms): 318 s on 16 vCPUs (AMD EPYC)."]}